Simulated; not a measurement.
{"formula": "CeCdPa2O8", "space_group": "I-4m2", "property": "band gap", "method": {"name": "HSE06, without phonons or spin–orbit coupling, but for the values that name the coupling", "program": "dft", "known_error": "In our three tests on gaps that end in an empty f level, HSE06 without spin–orbit coupling lay 0 to 1.1 eV above the measured optical gap."}, "notes": ["HSE06's band edges were sought on its k-mesh, at points where the ground state's bands lie at or near their edges, and where its own levels pointed to a narrower gap. So a place that symmetry doesn't fix is usually taken from those bands, and is only rough.", "The change that spin–orbit coupling makes to the gap is from HSE06 made self-consistent with it.", "Coordinates of k are in the reciprocal axes of the conventional cell.", "The remaining notes are on the crystal's structure and ground state.", "Few compounds of Pa have been made, so a missing competing phase is likelier than usual."], "values": {"band_gap_eV": 3.36, "gap_type": "indirect, but nearly direct", "valence_top_at": "near k = (0, 0, 0.31)", "conduction_bottom_at": "Γ", "least_direct_gap_eV": 3.37, "least_direct_gap_at": "Γ", "band_gap_with_spin_orbit_eV": 3.27, "least_direct_gap_with_spin_orbit_eV": 3.3}, "structure": {"cell": {"a": 5.402, "c": 10.735}, "sites": [["Ce", "2a", 0, 0, 0], ["Cd", "2c", 0, 0.5, 0.25], ["Pa", "2b", 0, 0, 0.5], ["Pa", "2d", 0, 0.5, 0.75], ["O", "16j", 0.2364, 0.2547, 0.6228]], "relaxed_in": "r²SCAN", "starting_structure": "a calculated one from the Alexandria database"}, "ground_state": {"method": "r²SCAN", "program": "dft", "energy_above_hull_meV_per_atom": 0, "band_gap_eV": 2.04, "band_gap_with_spin_orbit_eV": 1.94, "magnetic_order": "none"}, "notes_on_the_results": {"notes": ["At their nearest, the two edges' k-points lie 0.18 Å⁻¹ apart."]}, "run_times": {"this_property": ["HSE06 single point with band energies, 2 runs (12 atoms): 32 s (3×3×3 k-mesh, bands at 2 k-points) and 64 s (75 k-points, bands at 7 k-points) on 16 vCPUs.", "HSE06+SOC single point with band energies (12 atoms, 3×3×3 k-mesh, bands at 2 k-points): 78 s on 16 vCPUs (AMD EPYC).", "Together these used 46 vCPU-minutes."]}}